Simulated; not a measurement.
{"material": "amorphous MgO on InSb", "family": "amorphous insulators on silicon, germanium and other cubic channels", "design": {"channel": "InSb", "host": "Mg", "guest": null, "share": 0.1, "nitrogen": 0}, "what": "band alignment of amorphous MgO and InSb(001), as the mean of 10 stacks", "method": "A stack is periodic, with two abrupt interfaces on InSb(001), and has no native oxide, interlayer, hydrogen or fixed charge. Both of the channel's faces end in In. The insulator has just enough extra anions to take the electrons of the faces' cut bonds. The insulator was melted and quenched between the faces by the learned potential PET-MAD, with every mass set to 25 u, under restraints that keep the channel whole, its back bonds free of anions, the anions apart and the film unpolarised. Then r²SCAN relaxed it for up to about eight steps at one k-point, with the channel's inner planes held, and lined up the two sides by the potentials at their atoms. The insulator's edges are medians over 6 cells of the glass alone, which PET-MAD quenched and r²SCAN relaxed. They are from PBE0 with 1/ε∞ of exact exchange, in one snapshot of PET-MAD's zero-point and 300 K vibrations. The channel's edges are HSE06's at r²SCAN's lattice, with the valence edge raised as spin–orbit coupling raises r²SCAN's. The code is our DFT code, but for the channel's lattice and spin–orbit shift and the glass's ε∞, which are VASP's. The optical permittivity is from r²SCAN in VASP.", "check_against_measurements": {"summary": "This method failed its check, against internal photoemission from one group on 12 channels and photoemission from seven groups on silicon. Between channels, a change in the insulator's conduction edge over the channel's valence edge was 0.68 eV off (root mean square), where 0.5 was allowed and predicting no change gives 0.70. A change of insulator was 0.69 eV off for electrons, against 0.64, and 0.87 for holes, against 0.92. Without silica, both were about twice as far off as predicting no change. Against internal photoemission, the conduction edges of insulators other than silica lay 0.5 eV too low on silicon, on average, and 0.5 eV too high on germanium. Barriers for holes were 0.7 eV too high on average, and Al₂O₃'s and HfO₂'s on silicon 0.9 to 2.3 eV too high. Nine of the alloy channels weren't compared, SiGe among them. The channel's gap, which the barrier for electrons subtracts, is unchecked, as are the density, the permittivity and the bonds.", "properties": {}}, "caveats": ["The potential feels no long-range field, and it sets where the ions near the interface end up, and so the interface's dipole. Melting eight pairs again in r²SCAN moved their mean barriers by up to 0.7 eV, and the standard errors leave that out.", "A stack has a gap if r²SCAN gives it over 0.3 eV at its one k-point. The others are averaged in, and the mean is unsound if they are the majority.", "By our own rule, a cell is partly crystallised if its cations' strongest Bragg peak is over half a perfect crystal's. Glassy ones have 0.15 to 0.4 of it, and some lie between.", "The hybrid's gaps of these glasses can miss those of real films by about 2 eV either way. Silica's is 9.9 eV against a measured 8.9 (Afanas'ev and Stesmans, 2000)."], "caution": "Some of these results are doubtful; see the notes after them.", "percent_of_stacks_with_a_gap": 90.0, "channel_gap_ev": 0.017, "values": {"electron_barrier_ev": 2.729, "hole_barrier_ev": 2.915, "insulator_gap_ev": 5.66, "density_g_cm3": 2.906, "optical_permittivity": 2.899}, "standard_errors_of_sampling": {"electron_barrier_ev": 0.113, "hole_barrier_ev": 0.106, "insulator_gap_ev": 0.04, "density_g_cm3": 0.02, "optical_permittivity": 0.012}, "standard_deviation_between_stacks_ev": 0.311, "with_the_glass_edges_from": {"r2scan": {"electron_barrier_ev": 2.13, "hole_barrier_ev": 1.228}, "hse06": {"electron_barrier_ev": 2.257, "hole_barrier_ev": 2.041}, "dielectric_dependent_pbe0_at_rest": {"electron_barrier_ev": 2.848, "hole_barrier_ev": 3.082}}, "partly_crystallised_but_counted_with_the_rest": {"stacks": "0 of 10", "cells_of_the_glass": "0 of 6"}, "definitions": "The barrier for holes is the channel's valence edge less the insulator's, and that for electrons is the insulator's conduction edge less the channel's. By our own rule, the glass's valence edge passes over one filled level for every 20 anions, which in oxides usually puts it 0.2 to 0.7 eV under the highest, and with nitrogen can put it further. Its conduction edge passes over up to as many empty levels that are spread over fewer than ten atoms.", "notes_on_the_results": {"caveats": ["The channel has next to no gap in this calculation, and any that the real one has would lower the barrier for electrons."]}, "run_times": ["r²SCAN and HSE06 on the channel's crystal in our DFT code (8 atoms): 59 s on 16 vCPUs (AMD EPYC).", "melt, quench and vibrations of the glass with PET-MAD, 6 runs (132 atoms): 2,167 to 2,276 s each on 4 vCPUs (AMD EPYC).", "r²SCAN relaxation of the glass in our DFT code, 6 runs (132 atoms): 111 to 925 s each on 16 vCPUs (AMD EPYC, Intel Xeon).", "levels of the glass in our DFT code, once with HSE06 and twice with dielectric-dependent PBE0, 6 runs (132 atoms): 323 to 548 s each on 16 vCPUs (AMD EPYC).", "melt and quench of the insulator on the channel with PET-MAD, 10 runs (330 atoms): 804 to 3,514 s each on 16 vCPUs (AMD EPYC, Intel Xeon).", "r²SCAN relaxation of the stack in our DFT code, 10 runs (330 atoms): 360 to 1,215 s each on 16 vCPUs (AMD EPYC, Intel Xeon)."]}